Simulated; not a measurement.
{"formula": "KPt2S3", "space_group": "R-3m", "property": "spin–orbit splittings at the band edges", "method": {"name": "r²SCAN with spin–orbit coupling", "program": "dft", "known_error": "In our tests on 11 semiconductors with no atom heavier than tellurium, r²SCAN's split-off energies were typically 5% under the measured ones (in Carrier and Wei, arXiv:cond-mat/0403409), while its gaps are usually too narrow, and its spin splittings have had only one test against measurement (Sakano et al., arXiv:1205.3005)."}, "notes": ["The bands, and so the gap, were made self-consistent with spin–orbit coupling, with no atom moved.", "The crystal has an inversion, which with time reversal keeps every level twofold, so no band's spins are split.", "Coordinates of k are in the reciprocal axes of the conventional cell.", "The remaining notes are on the crystal's structure and ground state.", "The gap in r²SCAN is typically 20 to 30% too narrow, by our tests."], "values": {"r²SCAN_gap_without_the_coupling_eV": 1.42, "r²SCAN_gap_with_the_coupling_eV": 1.32, "valence_top_at": "zone-boundary point k = (0, 0.5, 1)", "conduction_bottom_at": "zone-boundary point k = (0, 0.5, 1)", "valence_spin_splitting_meV": 0, "valence_spin_splitting_coefficient_α_eV_Å": 0, "conduction_spin_splitting_meV": 0, "conduction_spin_splitting_coefficient_α_eV_Å": 0}, "structure": {"cell": {"a": 7.087, "c": 19.208}, "sites": [["K", "6c", 0, 0, 0.194], ["Pt", "3a", 0, 0, 0], ["Pt", "9e", 0.5, 0, 0], ["S", "18h", 0.1704, 0.8296, 0.0613]], "relaxed_in": "r²SCAN", "starting_structure": "a measured one from the Crystallography Open Database"}, "ground_state": {"method": "r²SCAN", "program": "dft", "energy_above_hull_meV_per_atom": 0, "magnetic_order": "none"}, "notes_on_the_results": {"notes": ["Without the coupling, neither edge is a threefold level that lies clear of the other bands, so no split-off energy is given."]}, "run_times": {"this_property": ["r²SCAN+SOC single point with band energies (12 atoms, 50 k-points, with a search for the band edges over many further k-points): 13 s on 16 vCPUs (AMD EPYC)."]}}